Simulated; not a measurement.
{"formula": "CsK2NbO4", "space_group": "I-42m", "property": "spin–orbit splittings at the band edges", "method": {"name": "r²SCAN with spin–orbit coupling", "program": "dft", "known_error": "In our tests on 11 semiconductors with no atom heavier than tellurium, r²SCAN's split-off energies were typically 5% under the measured ones (in Carrier and Wei, arXiv:cond-mat/0403409), while its gaps are usually too narrow, and its spin splittings have had only one test against measurement (Sakano et al., arXiv:1205.3005)."}, "notes": ["The bands, and so the gap, were made self-consistent with spin–orbit coupling, with no atom moved.", "The remaining notes are on the crystal's structure and ground state.", "In a wide-gap oxide of Ti, V, Nb, Ta, Mo or W, the gap in r²SCAN is typically 0 to 15% below the measured edge of absorption, by our tests."], "structure": {"cell": {"a": 6.531, "c": 8.069}, "sites": [["Cs", "2a", 0, 0, 0], ["K", "4d", 0, 0.5, 0.25], ["Nb", "2b", 0, 0, 0.5], ["O", "8i", 0.1657, 0.1657, 0.3696]], "relaxed_in": "r²SCAN", "starting_structure": "a calculated one from the Alexandria database"}, "values": {"r²SCAN_gap_without_the_coupling_eV": 4.55, "r²SCAN_gap_with_the_coupling_eV": 4.53, "valence_top_at": "Γ", "conduction_bottom_at": "Γ", "valence_spin_splitting_meV": 0, "valence_spin_splitting_coefficient_α_eV_Å": "under 0.05", "conduction_spin_splitting_meV": 0, "conduction_spin_splitting_coefficient_α_eV_Å": "under 0.05"}, "ground_state": {"method": "r²SCAN", "program": "dft", "energy_above_hull_meV_per_atom": 2, "magnetic_order": "none"}, "notes_on_the_results": {"notes": ["Without the coupling, neither edge is a threefold level that lies clear of the other bands, so no split-off energy is given.", "Spins at the valence edge: the band's two branches lie within 1 meV of each other. Near Γ they have no splitting that is linear in k, or one with a coefficient under 0.05 eV Å.", "Spins at the conduction edge: the band's two branches lie within 1 meV of each other. Near Γ they have no splitting that is linear in k, or one with a coefficient under 0.05 eV Å. The fit gives about 0.008, which is too small to be resolved here."]}, "run_times": {"this_property": ["r²SCAN+SOC single point with band energies (8 atoms, 75 k-points, with a search for the band edges over many further k-points): 14 s on 16 vCPUs (AMD EPYC)."]}}